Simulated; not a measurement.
{"material": "Pnma Co₂Si(001) on Fd-3m LaRu₂(111)", "family": "joints between two conductors", "design": {"substrate": "LaRu2", "film": "Co2Si", "fit": 1}, "method": "One abrupt interface between two stoichiometric slabs in vacuum, at 0 K, with the film strained to the substrate. Indices are on the axes of each space group's standard setting. Each crystal was relaxed beforehand in r²SCAN+rVV10 in VASP. The learned potential PET-MAD ranked its faces and endings, and with D3 chose the arrangement, and but for magnetic metals and some other magnets set the film's thinning and inner displacements and each slab's far face, which DFT holds as they are. r²SCAN+rVV10 in our DFT code (PAW, 480 eV, dipole correction) relaxed up to 6 Å on each side of the interface, and the same atoms of each slab alone, for up to three pairs of endings. The values are those of the pair with the highest work of separation less the cost of its two cuts, which is the potential's less what the bare slabs gain in DFT.", "check_against_measurements": {"summary": "The works were compared with published values for 30 pairs. The 6 pairs of solid elements, whose values rest on estimated surface energies, were 0.27 J/m² off (root mean square), but the 24 of a metal on a carbide, nitride or boride, mostly measured as liquid drops and then raised by 28% (the median by which the solid metals' calculated surface energies exceed their liquids' measured surface tensions), were 1.3 J/m² too high on average, and their differences hardly beat predicting none (1.15 against 1.26 J/m²). The work functions of 41 faces, nearly all of elements, were 0.31 eV off, and 0.11 eV too low on average. Works between other compounds, and the distance, are unchecked. About a fifth of the library was added after this comparison: most of its magnets, ordered alloys and semimetals, every crystal of over 24 atoms, and those with Pr, Nd or a noble gas.", "properties": {"work of separation": {"bar": "missed, with an error in a change of 1.18 J/m², against a bar of 0.45 and 1.44 for predicting no change", "least_change_taken_as_resolved": "1.45 J/m²"}, "contact potential": {"bar": "missed, with an error in a change of 0.41 eV, against a bar of 0.30 and 0.82 for predicting no change", "least_change_taken_as_resolved": "0.45 eV"}}}, "warnings": ["Co₂Si is taken to have no magnetic order, and so has no spin here, whether or not r²SCAN would give it a moment.", "Nothing tests how far the two crystals would react in time, or whether this interface could be grown. Other faces, endings or oxygen contents can give very different values."], "caution": "Some of these results are doubtful; see the notes after them.", "substrate": {"formula": "LaRu2", "space_group": "Fd-3m", "lattice_lengths_A": [7.657, 7.657, 7.657], "face": "(111)", "cells_in_the_ending": 1, "outer_planes_before_relaxing": "Ru, La at 0.6 Å, Ru₃ at 2.2 Å", "on_the_relaxed_bare_face": "each element's outermost atom lies at a depth of 0.0 Å for La and 0.0 Å for Ru", "bare_work_function_eV": 2.81}, "film": {"formula": "Co2Si", "space_group": "Pnma", "lattice_lengths_A": [4.798, 3.659, 6.982], "face": "(001)", "cells_in_the_ending": 1, "outer_planes_before_relaxing": "CoSi, Co at 1.1 Å, Co at 1.5 Å, CoSi at 2.4 Å", "on_the_relaxed_bare_face": "each element's outermost atom lies at a depth of 0.0 Å for Co and 0.2 Å for Si", "note": "The lattice lengths are the unstrained crystal's, and the bare levels the strained film's.", "bare_work_function_eV": 4.75}, "fit": "6 cells of Co₂Si(001) on 4 of LaRu₂(111), with [100] along [1-21], in 101.6 Å² and 216 atoms; the film is strained by −1.4% and −2.3% in the plane and +1.6% along its normal", "values": {"work_of_separation_J_per_m2": 2.99, "shortest_distance_across_A": 2.41, "contact_potential_eV": 1.94}, "standard_errors": {}, "definitions": {"work_of_separation_J_per_m2": "The energy to part the interface into two relaxed slabs, with the film still strained.", "shortest_distance_across_A": "The shortest distance between an atom of the substrate and one of the film.", "contact_potential_eV": "The film's work function less the substrate's, on the bare faces that join."}, "search": ["the learned potential PET-MAD, with D3's dispersion, relaxed 32 placings of 2 pairs of endings, and has a work of separation of 3.40 J/m² for this one", "LaRu₂ ends, before relaxing and in one cell of its face, in Ru, La at 0.6 Å, Ru₃ at 2.2 Å", "Co₂Si ends, before relaxing and in one cell of its face, in CoSi, Co at 1.1 Å, Co at 1.5 Å, CoSi at 2.4 Å"], "other_endings": ["in the same DFT with LaRu₂ ending in La, Ru₃ at 1.7 Å, which ranks 0.33 J/m² behind: contact potential +2.67 eV and work of separation 2.64 J/m², with a bare work function of 2.08 eV for LaRu₂ and Si–Ru nearest across (its joined cell's furthest atom, of Ru, moved 2.78 Å; less sure, for a rearranged joined cell, the start of a reaction or of mixing and a slab that may have changed form)"], "bonding": "shortest distance across 2.41 Å (Co–La, the film's atom first); contacts within 1.17 times their covalent radii and 0.7 Å of both atoms' shortest: Co–La 5.9 per nm² at 2.41–3.01 Å, Si–Ru 5.9 per nm² at 2.46–2.54 Å, Co–Ru 7.9 per nm² at 2.47–2.58 Å, Si–La 3.9 per nm² at 3.09–3.18 Å", "structure": {"cell_A": [[0.0, 9.378, 0.0], [-10.829, 0.0, 0.0], [0.0, 0.0, 40.32]], "symbols": "La Ru Ru Ru La Ru La Ru Ru Ru La Ru La Ru Ru Ru La Ru La Ru Ru Ru La Ru La Ru Ru Ru La Ru La Ru Ru Ru La Ru La Ru Ru Ru La Ru La Ru Ru Ru La Ru La Ru Ru Ru La Ru La Ru Ru Ru La Ru La Ru Ru Ru La Ru La Ru Ru Ru La Ru Co Si Co Co Si Co Co Si Co Co Si Co Co Si Co Co Si Co Co Si Co Co Si Co Co Si Co Co Si Co Co Si Co Co Si Co Co Si Co Co Si Co Co Si Co Co Si Co Co Si Co Co Si Co Co Si Co Co Si Co Co Si Co Co Si Co Co Si Co Co Si Co Co Si Co Co Si Co Co Si Co Co Si Co Co Si Co Co Si Co Co Si Co Co Si Co Co Si Co Co Si Co Co Si Co Co Si Co Co Si Co Co Si Co Co Si Co Co Si Co Co Si Co Co Si Co Co Si Co Co Si Co Co Si Co Co Si Co Co Si Co Co Si Co", "substrate_atoms": 72, "positions_from_the_learned_potential_A": [[-5.42, 9.37, 6.68], [-4.04, 2.32, 8.19], [-6.77, 2.33, 8.19], [-2.71, 0.0, 8.19], [-5.43, 9.37, 9.93], [-5.43, 3.12, 10.38], [-2.71, 1.56, 11.01], [-6.77, 3.91, 12.65], [-4.06, 3.91, 12.65], [-5.41, 1.56, 12.65], [-2.74, 1.61, 14.41], [-5.45, 9.37, 14.71], [-5.37, 3.18, 15.48], [-1.39, 0.92, 17.14], [-4.24, 0.9, 17.26], [-2.75, 3.18, 17.32], [-6.0, 3.42, 18.85], [-3.06, 1.66, 19.3], [-8.13, 4.69, 6.68], [-6.75, 7.01, 8.19], [-9.48, 7.02, 8.19], [-5.42, 4.69, 8.19], [-8.13, 4.68, 9.93], [-8.13, 7.81, 10.38], [-5.42, 6.25, 11.01], [-9.48, 8.6, 12.65], [-6.77, 8.6, 12.65], [-8.12, 6.25, 12.65], [-5.35, 6.24, 14.3], [-8.09, 4.68, 14.72], [-8.18, 7.87, 15.47], [-3.76, 5.4, 17.11], [-6.86, 5.63, 16.98], [-5.3, 7.96, 16.81], [-7.56, 8.08, 18.86], [-5.21, 6.31, 18.76], [-0.0, 9.37, 6.68], [-9.46, 2.32, 8.19], [-1.36, 2.33, 8.19], [-8.13, 0.0, 8.19], [-0.01, 9.37, 9.93], [-0.01, 3.12, 10.38], [-8.13, 1.56, 11.01], [-1.35, 3.91, 12.65], [-9.48, 3.91, 12.65], [-10.83, 1.56, 12.65], [-8.18, 1.55, 14.31], [-0.08, 0.07, 14.79], [-0.08, 3.22, 15.49], [-6.67, 0.93, 17.0], [-9.78, 0.7, 17.12], [-8.27, 3.27, 16.82], [-0.0, 3.29, 18.89], [-8.31, 1.61, 18.77], [-2.71, 4.69, 6.68], [-1.34, 7.01, 8.19], [-4.07, 7.02, 8.19], [-0.01, 4.69, 8.19], [-2.72, 4.68, 9.93], [-2.72, 7.81, 10.38], [-0.01, 6.25, 11.01], [-4.06, 8.6, 12.65], [-1.35, 8.6, 12.65], [-2.71, 6.25, 12.65], [-10.79, 6.29, 14.4], [-2.63, 4.75, 14.79], [-2.63, 7.92, 15.48], [-9.3, 5.57, 17.27], [-1.33, 5.61, 17.14], [-10.79, 7.87, 17.32], [-2.72, 7.99, 18.88], [-10.5, 6.35, 19.3], [-3.17, 0.21, 33.64], [-3.18, 7.3, 33.48], [-4.98, 1.4, 32.68], [-4.98, 8.41, 32.34], [-3.17, 0.12, 31.43], [-3.17, 7.1, 31.15], [-4.98, 0.8, 30.3], [-4.98, 7.75, 30.0], [-3.17, 8.82, 29.17], [-3.17, 6.48, 28.76], [-4.98, 0.69, 27.98], [-4.98, 7.82, 27.67], [-3.17, 0.07, 26.77], [-3.17, 7.2, 26.46], [-4.98, 1.41, 25.66], [-4.99, 8.45, 25.26], [-3.19, 0.15, 24.43], [-3.19, 7.09, 24.15], [-4.99, 0.78, 23.22], [-4.98, 7.78, 23.01], [-3.16, 8.83, 22.08], [-3.12, 6.5, 21.74], [-4.92, 0.59, 20.82], [-4.99, 7.7, 20.75], [-3.17, 4.9, 33.64], [-3.18, 2.61, 33.48], [-4.98, 6.09, 32.68], [-4.98, 3.72, 32.34], [-3.17, 4.81, 31.43], [-3.17, 2.41, 31.15], [-4.98, 5.49, 30.3], [-4.98, 3.06, 30.0], [-3.17, 4.14, 29.17], [-3.17, 1.79, 28.76], [-4.98, 5.38, 27.98], [-4.98, 3.13, 27.67], [-3.17, 4.76, 26.77], [-3.17, 2.51, 26.46], [-4.98, 6.1, 25.68], [-4.99, 3.76, 25.27], [-3.18, 4.85, 24.46], [-3.18, 2.4, 24.18], [-4.99, 5.51, 23.26], [-4.98, 3.09, 23.04], [-3.17, 4.18, 22.18], [-3.16, 1.77, 21.85], [-4.9, 5.29, 20.98], [-4.79, 2.98, 20.81], [-6.78, 0.21, 33.64], [-6.78, 7.3, 33.48], [-8.59, 1.4, 32.68], [-8.59, 8.41, 32.34], [-6.78, 0.12, 31.43], [-6.78, 7.1, 31.15], [-8.59, 0.8, 30.3], [-8.59, 7.75, 30.0], [-6.78, 8.82, 29.17], [-6.78, 6.48, 28.76], [-8.59, 0.69, 27.98], [-8.59, 7.82, 27.67], [-6.78, 0.07, 26.77], [-6.78, 7.2, 26.46], [-8.58, 1.41, 25.68], [-8.57, 8.45, 25.27], [-6.78, 0.14, 24.42], [-6.78, 7.07, 24.12], [-8.58, 0.82, 23.26], [-8.58, 7.77, 23.05], [-6.8, 8.82, 22.05], [-6.83, 6.45, 21.64], [-8.67, 0.6, 20.98], [-8.77, 7.67, 20.81], [-6.78, 4.9, 33.64], [-6.78, 2.61, 33.48], [-8.59, 6.09, 32.68], [-8.59, 3.72, 32.34], [-6.78, 4.81, 31.43], [-6.78, 2.41, 31.15], [-8.59, 5.49, 30.3], [-8.59, 3.06, 30.0], [-6.78, 4.14, 29.17], [-6.78, 1.79, 28.76], [-8.59, 5.38, 27.98], [-8.59, 3.13, 27.67], [-6.78, 4.76, 26.77], [-6.78, 2.51, 26.46], [-8.58, 6.09, 25.67], [-8.58, 3.76, 25.26], [-6.78, 4.82, 24.42], [-6.78, 2.38, 24.12], [-8.58, 5.47, 23.22], [-8.58, 3.09, 23.01], [-6.76, 4.13, 22.05], [-6.74, 1.76, 21.63], [-8.64, 5.27, 20.82], [-8.57, 3.01, 20.75], [-10.39, 0.21, 33.64], [-10.39, 7.3, 33.48], [-1.37, 1.4, 32.68], [-1.37, 8.41, 32.34], [-10.39, 0.12, 31.43], [-10.39, 7.1, 31.15], [-1.37, 0.8, 30.3], [-1.37, 7.75, 30.0], [-10.39, 8.82, 29.17], [-10.39, 6.48, 28.76], [-1.37, 0.69, 27.98], [-1.37, 7.82, 27.67], [-10.39, 0.07, 26.77], [-10.39, 7.2, 26.46], [-1.37, 1.41, 25.68], [-1.37, 8.46, 25.28], [-10.38, 0.16, 24.46], [-10.39, 7.09, 24.18], [-1.37, 0.79, 23.27], [-1.38, 7.76, 23.07], [-10.4, 8.87, 22.18], [-10.41, 6.46, 21.85], [-1.37, 0.66, 20.88], [-1.21, 7.76, 20.84], [-10.39, 4.9, 33.64], [-10.39, 2.61, 33.48], [-1.37, 6.09, 32.68], [-1.37, 3.72, 32.34], [-10.39, 4.81, 31.43], [-10.39, 2.41, 31.15], [-1.37, 5.49, 30.3], [-1.37, 3.06, 30.0], [-10.39, 4.14, 29.17], [-10.39, 1.79, 28.76], [-1.37, 5.38, 27.98], [-1.37, 3.13, 27.67], [-10.39, 4.76, 26.77], [-10.39, 2.51, 26.46], [-1.37, 6.1, 25.68], [-1.36, 3.77, 25.28], [-10.38, 4.84, 24.43], [-10.38, 2.4, 24.15], [-1.36, 5.48, 23.27], [-1.36, 3.07, 23.06], [-10.41, 4.15, 22.08], [-10.45, 1.81, 21.74], [-1.37, 5.35, 20.87], [-1.53, 3.07, 20.83]], "relaxed_positions_A": [[-5.42, 9.37, 6.68], [-4.04, 2.32, 8.19], [-6.77, 2.33, 8.19], [-2.71, 0.0, 8.19], [-5.43, 9.37, 9.93], [-5.43, 3.12, 10.38], [-2.71, 1.56, 11.01], [-6.77, 3.91, 12.65], [-4.06, 3.91, 12.65], [-5.41, 1.56, 12.65], [-2.73, 1.62, 14.32], [-5.39, 9.32, 14.75], [-5.44, 3.15, 15.41], [-1.41, 1.05, 17.13], [-4.28, 1.0, 17.35], [-2.89, 3.09, 17.27], [-6.12, 3.46, 18.88], [-3.1, 1.66, 19.46], [-8.13, 4.69, 6.68], [-6.75, 7.01, 8.19], [-9.48, 7.02, 8.19], [-5.42, 4.69, 8.19], [-8.13, 4.68, 9.93], [-8.13, 7.81, 10.38], [-5.42, 6.25, 11.01], [-9.48, 8.6, 12.65], [-6.77, 8.6, 12.65], [-8.12, 6.25, 12.65], [-5.36, 6.24, 14.29], [-8.15, 4.63, 14.75], [-8.1, 7.84, 15.42], [-3.67, 5.36, 17.16], [-6.84, 5.64, 16.98], [-5.21, 7.99, 16.85], [-7.43, 8.14, 18.89], [-5.19, 6.3, 18.81], [-0.0, 9.37, 6.68], [-9.46, 2.32, 8.19], [-1.36, 2.33, 8.19], [-8.13, 0.0, 8.19], [-0.01, 9.37, 9.93], [-0.01, 3.12, 10.38], [-8.13, 1.56, 11.01], [-1.35, 3.91, 12.65], [-9.48, 3.91, 12.65], [-10.83, 1.56, 12.65], [-8.18, 1.55, 14.3], [0.05, 0.12, 14.82], [-0.14, 3.27, 15.45], [-6.7, 0.95, 16.99], [-9.87, 0.67, 17.16], [-8.33, 3.3, 16.85], [-0.02, 3.36, 18.87], [-8.35, 1.6, 18.81], [-2.71, 4.69, 6.68], [-1.34, 7.01, 8.19], [-4.07, 7.02, 8.19], [-0.01, 4.69, 8.19], [-2.72, 4.68, 9.93], [-2.72, 7.81, 10.38], [-0.01, 6.25, 11.01], [-4.06, 8.6, 12.65], [-1.35, 8.6, 12.65], [-2.71, 6.25, 12.65], [-10.8, 6.31, 14.32], [-2.76, 4.81, 14.82], [-2.57, 7.96, 15.45], [-9.26, 5.68, 17.35], [-1.3, 5.74, 17.13], [-10.65, 7.78, 17.27], [-2.7, 8.05, 18.87], [-10.45, 6.35, 19.45], [-3.17, 0.18, 33.76], [-3.17, 7.28, 33.6], [-4.97, 1.38, 32.8], [-4.98, 8.39, 32.46], [-3.17, 0.09, 31.55], [-3.17, 7.07, 31.27], [-4.97, 0.78, 30.42], [-4.97, 7.72, 30.12], [-3.17, 8.8, 29.29], [-3.17, 6.46, 28.88], [-4.97, 0.67, 28.1], [-4.97, 7.8, 27.79], [-3.17, 0.04, 26.89], [-3.17, 7.18, 26.58], [-4.98, 1.37, 25.77], [-4.98, 8.4, 25.36], [-3.19, 0.13, 24.53], [-3.18, 7.06, 24.27], [-4.99, 0.75, 23.31], [-4.98, 7.75, 23.08], [-3.14, 8.84, 22.16], [-3.1, 6.5, 21.85], [-4.9, 0.57, 20.88], [-4.95, 7.69, 20.83], [-3.17, 4.87, 33.76], [-3.17, 2.59, 33.6], [-4.97, 6.07, 32.8], [-4.98, 3.7, 32.46], [-3.17, 4.78, 31.55], [-3.17, 2.38, 31.27], [-4.97, 5.47, 30.42], [-4.97, 3.03, 30.12], [-3.17, 4.11, 29.29], [-3.17, 1.77, 28.88], [-4.97, 5.36, 28.1], [-4.97, 3.11, 27.79], [-3.17, 4.73, 26.89], [-3.17, 2.49, 26.58], [-4.98, 6.06, 25.78], [-4.99, 3.72, 25.37], [-3.18, 4.82, 24.55], [-3.18, 2.38, 24.29], [-4.98, 5.49, 23.34], [-4.98, 3.06, 23.1], [-3.15, 4.18, 22.23], [-3.16, 1.77, 21.96], [-4.87, 5.29, 21.03], [-4.81, 2.99, 20.86], [-6.78, 0.18, 33.76], [-6.78, 7.28, 33.6], [-8.58, 1.38, 32.8], [-8.59, 8.39, 32.46], [-6.78, 0.09, 31.55], [-6.78, 7.07, 31.27], [-8.58, 0.78, 30.42], [-8.58, 7.72, 30.12], [-6.78, 8.8, 29.29], [-6.78, 6.46, 28.88], [-8.58, 0.67, 28.1], [-8.58, 7.8, 27.79], [-6.78, 0.04, 26.89], [-6.78, 7.18, 26.58], [-8.58, 1.37, 25.78], [-8.57, 8.41, 25.37], [-6.78, 0.12, 24.52], [-6.78, 7.05, 24.23], [-8.58, 0.8, 23.34], [-8.58, 7.75, 23.1], [-6.8, 8.82, 22.12], [-6.83, 6.43, 21.71], [-8.69, 0.6, 21.03], [-8.75, 7.68, 20.86], [-6.78, 4.87, 33.76], [-6.78, 2.59, 33.6], [-8.58, 6.07, 32.8], [-8.59, 3.7, 32.46], [-6.78, 4.78, 31.55], [-6.78, 2.38, 31.27], [-8.58, 5.47, 30.42], [-8.58, 3.03, 30.12], [-6.78, 4.11, 29.29], [-6.78, 1.77, 28.88], [-8.58, 5.36, 28.1], [-8.58, 3.11, 27.79], [-6.78, 4.73, 26.89], [-6.78, 2.49, 26.58], [-8.58, 6.06, 25.77], [-8.57, 3.72, 25.36], [-6.77, 4.81, 24.52], [-6.78, 2.36, 24.23], [-8.57, 5.44, 23.31], [-8.58, 3.06, 23.08], [-6.75, 4.13, 22.11], [-6.72, 1.75, 21.71], [-8.65, 5.26, 20.88], [-8.6, 3.0, 20.83], [-10.39, 0.18, 33.76], [-10.39, 7.28, 33.6], [-1.36, 1.38, 32.8], [-1.37, 8.39, 32.46], [-10.39, 0.09, 31.55], [-10.39, 7.07, 31.27], [-1.36, 0.78, 30.42], [-1.36, 7.72, 30.12], [-10.39, 8.8, 29.29], [-10.39, 6.46, 28.88], [-1.36, 0.67, 28.1], [-1.36, 7.8, 27.79], [-10.39, 0.04, 26.89], [-10.39, 7.18, 26.58], [-1.36, 1.37, 25.78], [-1.37, 8.41, 25.37], [-10.37, 0.13, 24.55], [-10.38, 7.07, 24.29], [-1.37, 0.77, 23.38], [-1.37, 7.74, 23.12], [-10.41, 8.87, 22.23], [-10.4, 6.46, 21.96], [-1.36, 0.64, 20.97], [-1.22, 7.73, 20.86], [-10.39, 4.87, 33.76], [-10.39, 2.59, 33.6], [-1.36, 6.07, 32.8], [-1.37, 3.7, 32.46], [-10.39, 4.78, 31.55], [-10.39, 2.38, 31.27], [-1.36, 5.47, 30.42], [-1.36, 3.03, 30.12], [-10.39, 4.11, 29.29], [-10.39, 1.77, 28.88], [-1.36, 5.36, 28.1], [-1.36, 3.11, 27.79], [-10.39, 4.73, 26.89], [-10.39, 2.49, 26.58], [-1.36, 6.06, 25.78], [-1.36, 3.72, 25.37], [-10.37, 4.82, 24.53], [-10.38, 2.37, 24.27], [-1.35, 5.46, 23.38], [-1.36, 3.05, 23.12], [-10.41, 4.15, 22.16], [-10.46, 1.81, 21.85], [-1.37, 5.33, 20.97], [-1.5, 3.04, 20.86]], "largest_force_eV_per_A": 0.061}, "notes_on_the_results": {"warnings": ["In the joined cell, through much of the slab of LaRu₂, some distances between neighbours have changed by about 0.3 Å beyond any strain, so it may no longer have the structure that is named.", "Co₂Si relaxed to a volume 6% under that of the measured structure from which it started."]}, "run_times": ["structure search with the learned potential PET-MAD and D3 (216 atoms): 501 s on 16 vCPUs (AMD EPYC).", "r²SCAN+rVV10 relaxation of a slab in our DFT code, 4 runs (144 to 216 atoms): 324 to 3,607 s each on 16 vCPUs (AMD EPYC, Intel Xeon).", "r²SCAN+rVV10 single point of a slab in our DFT code, 2 runs (216 atoms): 417 to 698 s each on 60 vCPUs (AMD EPYC, Intel Xeon).", "r²SCAN+rVV10 relaxation of a slab in our DFT code, 2 runs (72 atoms): 411 to 1,041 s each on 16 vCPUs (AMD EPYC).", "r²SCAN+rVV10 single point of a slab in our DFT code, 2 runs (72 atoms): 502 to 756 s each on 16 vCPUs (Intel Xeon).", "r²SCAN+rVV10 single point of a slab in our DFT code (144 atoms): 417 s on 16 vCPUs (Intel Xeon)."]}